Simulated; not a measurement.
{"formula": "Sr5V3O12F", "space_group": "P6_3/m", "property": "point defect", "of": {"defect": "interstitial H"}, "method": {"name": "r²SCAN supercell at one k-point, searched from several starting structures in PBEsol, relaxed in VASP, given its energies by single points in our DFT code, corrected for its size, and set against HSE06's band edges", "program": "VASP 6.6.1 for the supercells' structures, with our DFT code for their energies, our DFT code for the band edges and the permittivity, and pydefect 0.10.1 for the correction", "known_error": "Hydrogen's levels were 0.07 eV from measured ones on average in eight semiconductors, though in wide gaps it came out deep where a shallow state is also seen; formation energies were 0.5 eV off for Schottky and Frenkel pairs, nearly all in halides, and a like calculation of neutral oxygen vacancies was 0.8 eV off. All those tests but the oxygen vacancies' had VASP's energies for the supercells, and not our DFT code's. The cells weren't relaxed again in our DFT code, which would usually change the energies only slightly. A capture's relaxation and emission peak are more sensitive to that."}, "notes": ["Charges from +1 to −1 were calculated, in a supercell of 84 atoms whose images lie 10.0 Å apart. There, at one mean-value k-point, away from Γ, VASP relaxed eleven defect structures with PBEsol, and then, with r²SCAN, the best at each charge that the defect held. A relaxation stops, often at its first step in the second functional, once it is predicted to gain under 4 meV more in the first or 8 meV in the second, and that gain is counted. One that runs out of steps may have up to 50 meV left. The size correction (after Kumagai and Oba) uses a static permittivity of 8.3 to 10.6 by axis.", "Only its likeliest places were calculated, so a lower one may have been missed. Only the nearest neighbours are listed, so longer bonds may be left out. In such a compound of V, HSE06's gap may be too wide as well as too narrow, and the levels' depths err with it. The edges' error also passes into the formation energies of charged states, and of those with a shallow or localised carrier.", "The remaining notes are on the crystal's structure and ground state.", "In our tests on thirteen oxides of pentavalent V, the gap in r²SCAN was from 13% narrower than the measured one to 30% wider, and more often wider."], "values": {"host_band_gap_eV": 5.66, "stable_charges": [1, -1], "further_charges_may_be_stable": true, "transition_levels": [{"charges": "+1/-1", "above_valence_band_eV": 4.15, "below_conduction_band_eV": 1.52}], "formation_energy_with_fermi_level_at_valence_band_top_eV": {"+1": -2.21, "0": 1.95, "-1": 6.08}, "formation_energy_with_fermi_level_in_mid_gap_eV": 0.62, "growth_for_these_energies": {"favours_the_defect": "most", "chemical_potentials_from_elements_at_0_K_eV": {"H": -0.71}, "in_equilibrium_with": ["H₂ gas at 1000 K and 1 bar"]}, "capture_of_a_carrier": {"charge_before": -1, "captures": "hole", "zero_phonon_line_eV": 4.13, "relaxation_energy_eV": 2.83, "mean_phonon_energy_meV": null, "huang_rhys_factor": null, "classical_barrier_to_nonradiative_capture_eV": null, "emission_peak_if_radiative_eV": 1.3, "emission_width_at_300_K_eV": 0.93}}, "structure": {"cell": {"a": 10.008, "c": 7.43}, "sites": [["Sr", "4f", "1/3", "2/3", 0.0011], ["Sr", "6h", 0.0097, 0.2494, 0.25], ["V", "6h", 0.3991, 0.3678, 0.25], ["O", "6h", 0.1656, 0.6825, 0.25], ["O", "6h", 0.5297, 0.1268, 0.25], ["O", "12i", 0.0918, 0.3411, 0.5675], ["F", "2a", 0, 0, 0.25]], "relaxed_in": "r²SCAN", "starting_structure": "a calculated one from the Materials Project"}, "ground_state": {"method": "r²SCAN", "program": "our DFT code", "energy_above_hull_meV_per_atom": 0, "magnetic_order": "none"}, "notes_on_the_results": {"notes": ["Aligned by the mean electrostatic potential, HSE06's valence-band top lies 0.70 eV below r²SCAN's, and its conduction-band bottom 0.58 eV above r²SCAN's, whose gap is 4.38 eV with the supercell's settings. Unless it is said below, a deep level stays put while those edges move, so its depth changes by that edge's shift.", "The formation energies and levels are from single points in our DFT code with r²SCAN, at the same k-point, on the structures that VASP relaxed: the perfect cell's and the defect's at charges of +1, 0 and −1. The elements' energies are our DFT code's too, as the chemical potentials are. The structures, the spins, the orbitals that decide which states count and the relaxation that follows a capture are VASP's. So are r²SCAN's own gap and band edges above, and the energy by which the perfect crystal traps a carrier, which therefore compares only roughly with the energies here.", "The level (+1/−1) takes more than one electron at once, but there the charge 0 lies 0.01 eV higher, so near that a negative U isn't shown.", "At a charge of +1, it has 1 O at 1.04 Å. At a charge of −1, it has 2 F at 2.68 to 2.73 Å, 6 Sr at 2.75 to 3.16 Å and 6 O at 2.99 to 3.35 Å, and 2 F atoms have moved 0.8 to 0.9 Å away from it.", "At a charge of −1 the defect can capture a hole from the valence-band top, which frees 4.13 eV. The atoms then move, and give 2.83 eV to phonons, so the emission peaks at 1.30 eV. Of that relaxation, 0.35 eV is the correction for the cell's size, mostly for the ions' polarisation beyond it. The motion and its forces are only those within the cell. By the forces that set off that motion, the phonons' mean energy is 24 meV, and so the Huang–Rhys factor is 116. That makes the band 0.62 eV wide at half its height in the cold, and 0.93 eV at 300 K. The two states' parabolas cross 0.15 eV up, which is the classical barrier to capture without light. Any error in HSE06's gap passes into these energies. This capture is at the level (0/−1), 4.13 eV above the valence-band top and 1.53 eV below the conduction-band bottom. That isn't among the levels above, since the state at a charge of 0 misses being stable by 0.01 eV where it comes nearest. In that state, with one unpaired electron and 87% of the atoms' spin on one V, it has 1 O at 1.01 Å. The atoms' path between the two charges isn't known, so the phonons' energy, the Huang–Rhys factor and the barrier can't be trusted. The hole is taken from its band's edge, though by this method it first traps itself in this crystal, by 0.60 eV, which would lower the zero-phonon line by as much. In our tests in GaN, this method's emission peaks were 0.15 to 0.9 eV too low.", "H₂ is taken as no richer than at 1000 K and 1 bar, and all else is at 0 K. Steam and hydrogen's other gaseous compounds are counted only as solids at 0 K, so in a crystal that hydrogen reduces easily the true formation energy is higher. With the Fermi level less than 2.21 eV above the valence-band top its energy is below zero, so it would form until it had pushed the Fermi level back."]}, "run_times": {"this_property": ["Our DFT code, r²SCAN single point (42 atoms, 3×3×3 k-mesh): 19 s on 4 vCPUs (AMD EPYC).", "Our DFT code, HSE06 single point with band energies (42 atoms, 12 k-points, bands at 6 k-points): 4.7 min on 16 vCPUs (AMD EPYC).", "Our DFT code, r²SCAN single point with band energies (42 atoms, 36 k-points, bands at 4 k-points): 13 s on 16 vCPUs (AMD EPYC).", "Our DFT code, r²SCAN DFPT Γ-point phonons, permittivity and Born charges with their ground state (42 atoms, 3×3×3 k-mesh, further k-points of its own for the field's response): 3.0 min on 16 vCPUs (AMD EPYC).", "pydefect, finite-size charge corrections, 14 runs: 2 to 3 s each on 4 vCPUs (AMD EPYC), summing to 35 s.", "Our DFT code, r²SCAN single point, 4 runs (1 k-point): from 30 s (84 atoms) to 2.9 min (85 atoms, spin-polarised) on 4 vCPUs (Intel Xeon), summing to 5.5 min.", "Its runs, timed or not, include those on the perfect crystal, and any on an element, but not those behind its hull of competing phases."]}}